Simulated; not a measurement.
{"subject": "Diffusion of one Rh adatom at a B step (with a triangular microfacet) of Zr(0001)", "series": ["Adatoms at a B step (with a triangular microfacet) of Zr(0001), in which the adatom changes", "Rh adatoms at a B step (with a triangular microfacet) of metals' close-packed faces, in which the substrate's metal changes"], "substrate": "The cell has Zr₁₀₈ and one adatom, in 9.55 × 22.64 Å at 90°, and is 26.2 Å high. It was cut from the hcp crystal (a = 3.185 Å in PBEsol, and r²SCAN+rVV10's c/a of 1.589), with close-packed rows along x, and its lowest 54 atoms are held. The slab is the vicinal (1 0 -1 8) face, whose straight steps have no kinks and lie only four or five rows apart. The clean slab was relaxed in each semilocal method, also from one random shake, which found nothing lower by over 0.02 eV. No other reconstruction was tried, whatever the real face does.", "method": {"PBEsol": "Plane-wave PAW in the DFT code, with a cutoff of 420 eV (the middle of a smooth one), 3 × 2 k-points shifted off Γ, Gaussian smearing of 0.15 eV extrapolated to zero, and a dipole correction. Sites and saddles were run without spin, unless a test of each found a lower magnetic state. Each site and saddle is converged to 0.03 eV/Å on DFT's own forces, and each saddle's DFT curvature along its path is negative or nearly zero, unless a doubt says otherwise. Forces had an SCF tolerance of 1e-6 eV an atom, which is looser than the default. Each energy had the default, and the program's search for lower electronic states. In a magnetic slab that search keeps the order of the slab's moments.", "r²SCAN+rVV10": "Converged in the same way at its own lattice constant (+1.5%), with a cutoff of 450 eV. PBEsol's points didn't give its barriers, so it had a search of its own, from those paths.", "RPBE": "Converged in the same way at its own lattice constant (+2.4%), with a cutoff of 420 eV. PBEsol's points didn't give its barriers, so it had a search of its own, from those paths.", "search": "The learned potential PET-MAD-S v1.6.0 and then PET-OMAD-S v1.0.0, corrected to this case's 77 PBEsol points, proposed the structures. From 22 unlike places it found 7 sites and traced 7 paths between sites, and 4 exchanges with one surface atom, of which DFT followed the lowest if it came within about 0.6 eV of the hops. Every energy here is DFT's, but which sites a saddle joins, and the stability of each point in other directions, rest on that corrected potential.", "left_out": "The energies have no zero-point or thermal part, and no spin–orbit coupling. The cell is neutral, and the surface has no defects but those named."}, "known_errors": ["Against 5 measured barriers along steps, r²SCAN+rVV10's median error is 35% (0.27 eV), and against 10 measured Ehrlich–Schwoebel barriers it is 0.15 eV (120% of their mean size), with 0.68 eV the worst. PBEsol's are 39% and 136%, and RPBE's 30% and 98%. Always guessing the median measured value would err by 18% and 0.05 eV (44%), so both miss our marks. It was noticed afterwards that one measured descent probably counts from a trap at the step's brink. Counted so, r²SCAN+rVV10's median error falls to 0.10 eV (85%), which still misses. Real steps have kinks, at which descent can be easier. On flat faces, mostly of metals, r²SCAN+rVV10's barriers have a median error of 26% against 87 measurements, which misses our mark of 20%.", "Against 26 measured adsorption energies of metal atoms, nearly all on metals, r²SCAN+rVV10's median error is 26% (0.53 eV; always guessing the measured median gives 15%), and it binds too strongly in 21. That misses our mark of 10%.", "A harder search from other starts, begun on another potential, was made for 7 random cases of this sort (1 slower one had not ended, and may do worse). It changed none of 27 barriers by over 0.03 eV, and 1 more had a value in only one of the searches. Rearranged structures are only met by chance, and it met one over 0.1 eV below the usual search's lowest in none of those cases.", "In 4 random cases at steps, one more layer with a finer k-mesh and more vacuum changed barriers by a mean of 0.02 eV (4% of their mean size) and at most 0.05 eV, and adsorption energies by a mean of 0.01 eV (1% or less of their mean size) and at most 0.01 eV. It changed one case's Ehrlich–Schwoebel barriers by more, from +0.09 to -0.06 eV by a hop, and from -0.07 to -0.16 by exchange. Wider terraces weren't tried. "], "meanings": "An adsorption energy is from the clean slab and the free atom, and is negative where the atom binds. The terrace's hop runs along the step, between the first and second rows behind the edge's own. A barrier for descending counts from the lowest site at the brink, or from the terrace's if the brink has none. An Ehrlich–Schwoebel barrier is the descent's saddle less that of the terrace's hop. In an exchange the adatom takes the place of an atom of the edge, and pushes it out to the step's foot. Exchange on the terrace and along the foot isn't covered, though on some (100) faces it is the terrace's easier move.", "doubts": ["Some of these results are doubtful; see the notes after them."], "energies_eV": {"barrier for hopping on the terrace": {"PBEsol": 0.361, "r²SCAN+rVV10": 0.344, "RPBE": 0.322}, "barrier for hopping along the step's foot": {"PBEsol": 0.024, "r²SCAN+rVV10": 0.086, "RPBE": 0.049}, "barrier for descending by a hop": {"r²SCAN+rVV10": 1.302, "RPBE": 1.364}, "Ehrlich–Schwoebel barrier, by a hop": {"r²SCAN+rVV10": 0.837, "RPBE": 0.989}, "barrier for descending by exchange": {"PBEsol": 0.289, "r²SCAN+rVV10": 0.387, "RPBE": 0.419}, "Ehrlich–Schwoebel barrier, by exchange": {"PBEsol": -0.109, "r²SCAN+rVV10": -0.078, "RPBE": 0.045}, "energy at the step's foot, from the terrace": {"PBEsol": -0.452, "r²SCAN+rVV10": -0.552, "RPBE": -0.294}, "adsorption energy at the step's foot": {"PBEsol": -7.843, "r²SCAN+rVV10": -7.069, "RPBE": -6.42}}, "not_found": ["PBEsol has no barrier for descending by a hop, as it didn't converge on a saddle at the top of the path."], "agreement_between_methods": ["The barrier for hopping along the step's foot spans 0.062 eV among these 3 methods, or 117% of their mean size.", "They disagree on the sign of the Ehrlich–Schwoebel barrier, by exchange.", "The adsorption energy at the step's foot spans 1.423 eV among these 3 methods, or 20% of their mean size.", "Of descent by a hop and descent by exchange, descent by exchange is lower in r²SCAN+rVV10 and RPBE."], "rates_per_second": {"about": "At 25, 100, 250 and 400 °C, for crossing one copy of that saddle from the site that its barrier counts from, by transition-state theory with no tunnelling or recrossing. Every method takes PBEsol's prefactors, which treat the adatom alone, on a held slab, as a quantum harmonic oscillator. The prefactors haven't been checked against measurements, and an error of 0.1 eV in a barrier changes a rate 49-fold at 25 °C and 5.6-fold at 400 °C.", "hopping on the terrace": {"prefactor": "3.5e12, 3.4e12, 3.4e12, 3.4e12 (from vibrations of 2.6, 2.8 and 5.8 THz at the site, and 2.3 and 5.4 THz across the saddle)", "PBEsol": "2.7e6, 4.6e7, 1.1e9, 6.8e9", "r²SCAN+rVV10": "5.3e6, 7.8e7, 1.7e9, 9.1e9", "RPBE": "1.2e7, 1.5e8, 2.7e9, 1.3e10", "fastest_over_slowest": "4.6, 3.4, 2.4, 2"}, "hopping along the step's foot": {"prefactor": "3.5e12, 3.4e12, 3.4e12, 3.4e12 (assumed to be that for hopping on the terrace, so these rates may be tenfold off or more)", "note": "The barrier is under 3 kT from 25 °C in PBEsol and RPBE, and from 100 °C in r²SCAN+rVV10. The motion is then no longer by separate hops, and the rate is only a scale.", "PBEsol": "1.4e12, 1.6e12, 2.0e12, 2.3e12", "r²SCAN+rVV10": "1.2e11, 2.4e11, 5.1e11, 7.7e11", "RPBE": "5.1e11, 7.5e11, 1.2e12, 1.5e12", "fastest_over_slowest": "11, 6.9, 4, 2.9"}, "descending by a hop": {"prefactor": "3.5e12, 3.4e12, 3.4e12, 3.4e12 (assumed to be that for hopping on the terrace, so these rates may be tenfold off or more)", "r²SCAN+rVV10": "3.4e-10, 8.9e-6, 9.8e-1, 6.1e2", "RPBE": "3.0e-11, 1.3e-6, 2.5e-1, 2.1e2", "fastest_over_slowest": "11, 6.9, 4, 2.9"}, "descending by exchange": {"prefactor": "3.5e12, 3.4e12, 3.4e12, 3.4e12 (assumed to be that for hopping on the terrace, so these rates may be tenfold off or more)", "PBEsol": "4.5e7, 4.3e8, 5.6e9, 2.3e10", "r²SCAN+rVV10": "9.9e5, 2.0e7, 6.4e8, 4.3e9", "RPBE": "2.9e5, 7.5e6, 3.1e8, 2.5e9", "fastest_over_slowest": "1.6e2, 57, 18, 9.4"}}, "sites_and_saddles_in_PBEsol": {"terrace site": {"nearest_neighbours_A": "1 Zr at 2.49, 2 Zr at 2.53", "distance_beyond_the_edge's_row_A": -3.72, "height_over_the_edge's_row_A": 1.82, "most_displaced_atom_of_the_slab": "Zr, by 0.07 Å", "adatom's_Hirshfeld_moment_muB": 0.0, "change_in_the_work_function_eV": 0.0, "atoms_around_the_adatom_A": "Rh 0.00 0.00 0.00; Zr 0.00 -1.37 -2.08; Zr 1.56 1.36 -1.45; Zr -1.57 1.36 -1.44; Zr 3.14 -1.40 -1.98; Zr -3.15 -1.40 -1.99; Zr 0.00 4.03 -0.96"}, "saddle on the terrace": {"energy_over_the_terrace_site_eV": 0.361, "nearest_neighbours_A": "1 Zr at 2.52, 1 Zr at 2.53, 1 Zr at 2.54", "distance_beyond_the_edge's_row_A": -4.46, "height_over_the_edge's_row_A": 1.87, "most_displaced_atom_of_the_slab": "Zr, by 0.10 Å", "adatom's_Hirshfeld_moment_muB": 0.0, "change_in_the_work_function_eV": 0.02, "adatom's_rough_share_of_the_motion_along_the_path": 0.61, "atoms_around_the_adatom_A": "Rh 0.00 0.00 0.00; Zr 0.02 2.16 -1.30; Zr -1.55 -0.62 -1.90; Zr 1.58 -0.62 -1.89; Zr -3.17 2.11 -1.24; Zr 3.21 2.11 -1.24"}, "site at the brink": {"energy_over_the_terrace_site_eV": -0.037, "nearest_neighbours_A": "3 Zr at 2.50", "distance_beyond_the_edge's_row_A": -0.92, "height_over_the_edge's_row_A": 1.71, "most_displaced_atom_of_the_slab": "Zr, by 0.13 Å", "adatom's_Hirshfeld_moment_muB": 0.0, "change_in_the_work_function_eV": 0.06, "atoms_around_the_adatom_A": "Rh 0.00 0.00 0.00; Zr 1.55 1.31 -1.46; Zr -1.56 1.31 -1.45; Zr -0.02 -1.43 -2.05; Zr 3.14 -1.35 -1.88; Zr -3.18 -1.35 -1.88"}, "saddle of the descent by exchange": {"energy_over_the_terrace_site_eV": 0.252, "nearest_neighbours_A": "1 Zr at 2.50, 1 Zr at 2.57, 1 Zr at 2.64, 1 Zr at 2.77", "distance_beyond_the_edge's_row_A": -1.12, "height_over_the_edge's_row_A": 1.41, "most_displaced_atom_of_the_slab": "Zr, by 0.71 Å", "adatom's_Hirshfeld_moment_muB": 0.0, "change_in_the_work_function_eV": 0.02, "adatom's_rough_share_of_the_motion_along_the_path": 0.36, "atoms_around_the_adatom_A": "Rh 0.00 0.00 0.00; Zr -0.96 2.06 -1.05; Zr 1.00 -1.57 -1.77; Zr 2.00 1.24 -1.19; Zr -2.12 -1.02 -1.46; Zr -0.50 0.15 -3.70"}, "site at the step's foot": {"energy_over_the_terrace_site_eV": -0.452, "nearest_neighbours_A": "1 Zr at 2.50, 1 Zr at 2.58, 1 Zr at 2.72, 1 Zr at 2.77, 1 Zr at 2.89", "distance_beyond_the_edge's_row_A": 2.02, "height_over_the_edge's_row_A": -0.49, "most_displaced_atom_of_the_slab": "Zr, by 0.23 Å", "adatom's_Hirshfeld_moment_muB": 0.0, "change_in_the_work_function_eV": 0.09, "atoms_around_the_adatom_A": "Rh 0.00 0.00 0.00; Zr 0.48 -0.81 -2.32; Zr -1.21 -2.28 0.11; Zr -1.20 1.96 -1.46; Zr 1.91 -2.01 0.03; Zr 1.91 1.73 -1.32; Zr -2.70 -0.81 -1.98"}, "saddle along the step's foot": {"energy_over_the_terrace_site_eV": -0.428, "nearest_neighbours_A": "1 Zr at 2.50, 2 Zr at 2.65, 2 Zr at 2.80", "distance_beyond_the_edge's_row_A": 2.04, "height_over_the_edge's_row_A": -0.45, "most_displaced_atom_of_the_slab": "Zr, by 0.19 Å", "adatom's_Hirshfeld_moment_muB": 0.0, "change_in_the_work_function_eV": 0.09, "adatom's_rough_share_of_the_motion_along_the_path": 0.33, "atoms_around_the_adatom_A": "Rh 0.00 0.00 0.00; Zr 0.01 -0.83 -2.35; Zr -1.54 -2.16 0.04; Zr 1.55 -2.15 0.04; Zr -1.56 1.84 -1.43; Zr 1.57 1.83 -1.42; Zr -3.22 -0.86 -2.12; Zr 3.23 -0.86 -2.13"}}, "clean_surface": {"work_function_eV": {"PBEsol": 3.9, "r²SCAN+rVV10": 3.82, "RPBE": 3.65}, "largest_Hirshfeld_moment_of_an_atom_muB": {"PBEsol": 0.0, "r²SCAN+rVV10": 0.97, "RPBE": 0.48}}, "free_atom": {"moment_muB": {"PBEsol": 3.0, "r²SCAN+rVV10": 3.0, "RPBE": 3.0}}, "notes_on_the_results": {"doubts": ["For the terrace site, saddle on the terrace, site at the brink, saddle of the descent by exchange, site at the step's foot, saddle along the step's foot and clean slab, the program warned in RPBE that it couldn't confirm the electronic state as the lowest.", "The clean slab is magnetic in r²SCAN+rVV10 (up to 0.97 μB on an atom) and RPBE (up to 0.48 μB on an atom), but not in PBEsol. That magnetism may be an error of the functional, which its values then carry."]}, "run_times": ["r²SCAN+rVV10 relaxation of a bulk metal in the DFT code (2 atoms): 15 s on 8 vCPUs (AMD EPYC).", "r²SCAN+rVV10 relaxation of a clean slab (108 atoms): 308 s on one H100.", "PBEsol relaxation of a bulk metal in the DFT code (2 atoms): 10 s on 8 vCPUs (AMD EPYC).", "PBEsol relaxation of a clean slab, 2 runs (108 atoms): 24 to 37 s each on one H100.", "search for sites and paths on the learned potential PET-MAD-S v1.6.0 (109 atoms): 1,064 s on 8 vCPUs (Intel Xeon).", "PBEsol single points that steer the search in the DFT code, 13 runs (109 atoms): 13 to 33 s each on one H100.", "search for sites and paths on the learned potential PET-OMAD-S v1.0.0, corrected to the DFT points so far (109 atoms): 361 s on 16 vCPUs (Intel Xeon).", "search for sites and paths on the learned potential PET-OMAD-S v1.0.0, corrected to the DFT points so far, 11 runs (109 atoms): 193 to 814 s each on 8 vCPUs (AMD EPYC, Intel Xeon).", "PBEsol points that settle a minimum, and its search for lower states, in the DFT code, 4 runs (109 atoms): 42 to 52 s each on one H100.", "PBEsol points that settle a saddle, and its search for lower states, in the DFT code, 8 runs (109 atoms): 40 to 99 s each on one H100.", "PBEsol single point of a clean slab, with the search for lower states, in the DFT code (108 atoms): 32 s on one H100.", "PBEsol states of a free atom in the DFT code (1 atoms): 15 s on 8 vCPUs (AMD EPYC).", "PBEsol single points for the adatom's vibrations in the DFT code, 2 runs (109 atoms): 28 to 40 s each on one H100.", "r²SCAN+rVV10 single point of a clean slab, with the search for lower states, in the DFT code (108 atoms): 64 s on one H100.", "r²SCAN+rVV10 states of a free atom in the DFT code (1 atoms): 35 s on 8 vCPUs (AMD EPYC).", "r²SCAN+rVV10 points that settle a minimum, and its search for lower states, in the DFT code, 4 runs (109 atoms): 109 to 196 s each on one H100.", "r²SCAN+rVV10 points that settle a saddle, and its search for lower states, in the DFT code, 6 runs (109 atoms): 82 to 291 s each on one H100.", "r²SCAN+rVV10 single points that steer the search in the DFT code, 4 runs (109 atoms): 45 to 123 s each on one H100.", "RPBE relaxation of a bulk metal in the DFT code (2 atoms): 9 s on 8 vCPUs (AMD EPYC).", "RPBE relaxation of a clean slab, 2 runs (108 atoms): 90 to 130 s each on one H100.", "RPBE single point of a clean slab, with the search for lower states, in the DFT code (108 atoms): 110 s on one H100.", "RPBE states of a free atom in the DFT code (1 atoms): 13 s on 8 vCPUs (AMD EPYC).", "RPBE points that settle a minimum, and its search for lower states, in the DFT code, 4 runs (109 atoms): 111 to 167 s each on one H100.", "RPBE points that settle a saddle, and its search for lower states, in the DFT code, 7 runs (109 atoms): 144 to 246 s each on one H100.", "RPBE single points that steer the search in the DFT code, 4 runs (109 atoms): 68 to 114 s each on one H100."]}